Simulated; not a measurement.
{"subject": "A step of wet etching: the Ga–N bond of Ga(NH₂)₂(NH₃)–NHGa(NH₂)₂(NH₃), attacked in water by F⁻, with 3 further water molecules", "context": "The cluster is a free molecule that stands for one site of GaN, with no lattice to hold it. A metal starts with at most four neighbours here, fewer than it has in many solids, and so may react far more easily than its film. Its levels include its uptake of water, which is taken to be fast, so they aren't like for like with a nonmetal's. It can take up only the case's own few waters, which it shares with any second metal, so it may still have too few. The etchant is met in ammonium fluoride and buffered HF. Clusters and etchants are crossed systematically, so this needn't be a workable etch, and one step's rate isn't a film's etch rate.", "cluster_smiles": "[NH2][Ga]([NH2])(<-[NH3])[NH:2][Ga:1]([NH2])([NH2])<-[NH3]", "etchant_smiles": "[F-:3]", "numbered_atoms": "1 is the centre, 2 leaves it, and 3 or an atom like it attacks. Protons on N, O, S and halogens are free to move, so the names are of the starting forms.", "total_charge": -1, "method": {"search": "A learned potential (OrbMol-v2), with a correction for the solvent that we fitted to DFT, searched at random for the complexes, intermediates and saddles, with protons passing directly or by way of the other molecules. It kept only paths on which the named etchant breaks the named bond, though a water may bind the centre too, and which leave the cluster's other bonds whole. So an attack by another of the molecules, on another bond or on a capping group may be faster. It also left out structures with a further bridge to a metal, which can be much lower. Most of that search ran on a quicker network that we taught to copy the potential, which then refined the lowest. A second search tried more of the waters on each metal, and other ways of sharing them and their protons, at the minima and saddles of the likelier paths, and a third did so again at those that then seemed to decide the barrier. DFT converged those that seemed clearly lower, and ωB97M-V chose among them. B3LYP-D4 binds each of a metal's ligands about 10 kJ/mol more weakly than ωB97M-V. That, and its liking for H₃O⁺, were then allowed for in choosing those forms, the paths and the side wells. All structures are closed shells, so no path by way of radicals, or of the solid's own electrons and holes, was searched.", "structures_and_vibrations": "B3LYP-D4 in PySCF, in a C-PCM continuum of water with SMD's radii (but at least 2 Å for metals), then converged the lowest candidates, followed each saddle downhill to both its ends by relaxations in short steps, and gave the vibrations, by differences of its forces. Its basis is def2-SVP on H to F, and def2-TZVP on heavier atoms without the main groups' f functions, with diffuse functions on N, chalcogens and halogens. Every structure, vibration and energy here is from DFT or beyond. ", "energies": "Final energies are single points by PySCF, in the def2-TZVPD basis with density fitting, in SMD's continuum of water at 25 °C, with SMD18's radii for Br and I and at least 2 Å for each metal. Elements past Kr have def2's scalar-relativistic core potentials, and there is no other relativity, no spin–orbit coupling and no counterpoise correction. The second continuum is C-PCM, with 1.2 times the van der Waals radii (1.32 Å for H, and at least 2.4 Å for metals) and no surface tensions. The values in a vacuum are on the same structures. There most ions with two or more negative charges don't bind their last electrons, which only the basis holds in. CCSD(T) is a composite estimate of its basis limit in a vacuum, with ωB97M-V's solvation energy added: Hartree–Fock in quadruple zeta, MP2's correlation extrapolated from triple and quadruple zeta (both by PySCF), and Psi4's DLPNO-CCSD(T) less its local MP2 in triple zeta, with its normal cut-offs, but for a tight one on pairs and looser ones on triples. The bases are jun-cc-pV(n+d)Z for H, B to F and Al to Cl, cc-pwCVnZ for the d block, and aug-cc-pwCVnZ less its highest diffuse shell for the heavier p block, with core potentials from Cu on. The d block's outer cores and the heavier p block's d shells are correlated, and other cores are frozen. On 14 small reactions of ours, the local approximation was 0.014 eV (0.6% of their mean size) from canonical CCSD(T) on average, and at most 0.04 eV (3%), and bound every complex a little too weakly.", "charges_and_bond_orders": "Charges, Wiberg's bond orders (both in intrinsic atomic orbitals) and frontier levels are ωB97M-V's in SMD. Atoms are numbered by their lines in that point's own structure, and angles are in degrees.", "free_energies": "A free energy adds to each method's energy the zero-point and thermal terms of a rigid rotor and harmonic oscillator, with Grimme's free-rotor entropy for soft modes, at 1 mol/L. Each state is the lowest arrangement that was found for it, with no symmetry number or entropy of conformers, so values are for one bond. Changes of conformer and of hydrogen bonds, the moves of protons away from an intermediate's centre or within the reactants' and products' complexes, and a metal's uptake of water are all taken to be fast.", "barriers_and_rates": "The barrier is the largest rise in free energy along the path, from the separate reactants, their complex, or any intermediate that is reached before that rise's top. B3LYP-D4, with estimated thermal terms, judges which minima off the path are so reached. But where such a minimum seemed deep enough to raise the barrier, and its way in lay within about 30 kJ/mol of that top, ωB97M-V at 25 °C settles it for all methods. Every method's barrier is along the path that is lowest by ωB97M-V, which needn't be its own lowest. Rates are Eyring's, with no tunnelling or recrossing. The continuum is that of pure water at 25 °C at every temperature, which is a rough stand-in for a hot or concentrated bath, and its own entropy is counted in the energy. Bringing molecules together costs a gas's entropy here, so a barrier from the separate reactants probably grows too fast with temperature, by roughly 15 kJ/mol in 100 K, and these rates give no reliable activation energy."}, "known_errors": "These calculations missed their check against measurements, in every method. On 31 measured rates of molecules in water, ωB97M-V's barriers are 13 kJ/mol (17%) off on average, which is over a hundredfold in rate. It orders 49 of 53 clearly different pairs of molecules' rates rightly, but its differences are about as far off as the measured ones are large. Against 19 etch rates of Si, Ge and their compounds, each taken as one site's barrier, it's 27 kJ/mol (30%) off, and orders only 16 of 21 clear pairs rightly, so it doesn't predict selectivities. Its 22 activation energies are 30 kJ/mol (51%) too low on average. No molecule tested an oxidation, fluoride's attack on Si, or any bond of Si or Ge but Si–O, and nothing tested HfO₂, ZrO₂, a low-k film or any III–V compound but AlN. For metals, ωB97M-V's barriers are 15 kJ/mol (29%) too low on average for eight exchanges on dissolved Al and Ga. Against nine etch rates of metals' oxides they are 44 (54%) too low, and order only 8 of 14 clear pairs rightly. In our own tests, three new searches in place of the one, with an earlier and less thorough way of following them up, moved 102 barriers by 4 kJ/mol (6%) on average, 13 of them by over 10, and by at most 26. Converging and vibrating the structures again in a triple-zeta basis on every atom moved 21 smaller cases' barriers by 1.2 kJ/mol (1.4%) on average, and by at most 4. The forces leave out the grid's response. Adding it, on a finer grid, moved 34 structures' free energies by 0.3 kJ/mol on average (0.4% of a typical barrier), and by at most 3.", "separate_reactants": {"about": "The zero of every level is the cluster alone at 1 mol/L, and the etchant together with its waters at 1 mol/L, each in the continuum. The cluster's form has NH₂(Ga) and NH₂(Ga)(Ga) in place of the named form's NH(Ga)(Ga) and NH₃(Ga), since none was found that is clearly lower by ωB97M-V. Its metal has taken up no more water there, so the other levels include any that it then binds.", "cluster": {"centre": "Ga6", "centre's_charge": 1.19, "centre's_neighbours": [{"atoms": "Ga6–N5", "group": "NH₂(Ga), which leaves", "length_ang": 2.028, "bond_order": 0.47, "charge": -0.95, "hydrogen_bonds_accepted": 0}, {"atoms": "Ga6–N7", "group": "NH₂", "length_ang": 1.913, "bond_order": 0.76, "charge": -1.05, "hydrogen_bonds_accepted": 0, "angle_from_the_leaving_atom": 103}, {"atoms": "Ga6–N8", "group": "NH₂", "length_ang": 1.934, "bond_order": 0.66, "charge": -1.02, "hydrogen_bonds_accepted": 1, "angle_from_the_leaving_atom": 101}, {"atoms": "Ga6–N9", "group": "NH₂", "length_ang": 1.904, "bond_order": 0.76, "charge": -1.05, "hydrogen_bonds_accepted": 0, "angle_from_the_leaving_atom": 113}], "highest_filled_eV": -8.627, "lowest_empty_eV": 0.492}, "etchant_with_its_waters": {"molecules": "F⁻ + 3 H₂O", "highest_filled_eV": -11.043, "imaginary_modes_counted_as_real_per_cm": ["44i"]}}, "mechanism": "binding first: the metal takes a new group, beside its waters or in place of one, and the bond breaks afterwards", "lowest_path_found": [{"point": "the reactants' complex", "molecules": "Ga₂H₁₉N₇O₂ + F⁻ + H₂O", "free_energy_at_25_C_kJ_per_mol": {"ωB97M-V": -40.7, "PBE0-D3(BJ)": -33.0, "r²SCAN-D4": -51.7, "LC-ωPBE-D3(BJ)": -31.6, "ωB97M-V in C-PCM": -24.1}, "energy_without_thermal_terms_by_ωB97M-V_kJ_per_mol": -134.6, "centre": "Ga6", "centre's_charge": 1.2, "centre's_neighbours": [{"atoms": "Ga6–N5", "group": "NH₂(Ga), which leaves", "length_ang": 2.082, "bond_order": 0.44, "charge": -0.94, "hydrogen_bonds_accepted": 0}, {"atoms": "Ga6–N7", "group": "NH₃", "length_ang": 2.156, "bond_order": 0.36, "charge": -0.77, "hydrogen_bonds_accepted": 0, "angle_from_the_leaving_atom": 92}, {"atoms": "Ga6–N8", "group": "NH₃", "length_ang": 2.17, "bond_order": 0.36, "charge": -0.79, "hydrogen_bonds_accepted": 0, "angle_from_the_leaving_atom": 86}, {"atoms": "Ga6–N9", "group": "NH₃", "length_ang": 2.125, "bond_order": 0.39, "charge": -0.79, "hydrogen_bonds_accepted": 0, "angle_from_the_leaving_atom": 85}, {"atoms": "Ga6–O12", "group": "OH", "length_ang": 1.968, "bond_order": 0.54, "charge": -1.0, "hydrogen_bonds_accepted": 0, "angle_from_the_leaving_atom": 91}, {"atoms": "Ga6–O13", "group": "OH", "length_ang": 1.971, "bond_order": 0.54, "charge": -1.0, "hydrogen_bonds_accepted": 0, "angle_from_the_leaving_atom": 173}]}, {"point": "saddle 1", "what": "Between the two ends of its descents, Ga6–F10 forms.", "unstable_mode_per_cm": "104i", "that_mode_mostly_changes": ["Ga6–F10"], "free_energy_at_25_C_kJ_per_mol": {"ωB97M-V": 2.9, "PBE0-D3(BJ)": 17.7, "r²SCAN-D4": -6.7, "LC-ωPBE-D3(BJ)": 19.6, "ωB97M-V in C-PCM": 13.9}, "energy_without_thermal_terms_by_ωB97M-V_kJ_per_mol": -92.2, "centre": "Ga6", "centre's_charge": 1.2, "centre's_neighbours": [{"atoms": "Ga6–N5", "group": "NH₂(Ga), which leaves", "length_ang": 2.035, "bond_order": 0.48, "charge": -0.93, "hydrogen_bonds_accepted": 0}, {"atoms": "Ga6–N7", "group": "NH₂", "length_ang": 1.949, "bond_order": 0.66, "charge": -1.03, "hydrogen_bonds_accepted": 1, "angle_from_the_leaving_atom": 103}, {"atoms": "Ga6–N8", "group": "NH₃", "length_ang": 2.113, "bond_order": 0.4, "charge": -0.78, "hydrogen_bonds_accepted": 0, "angle_from_the_leaving_atom": 90}, {"atoms": "Ga6–N9", "group": "NH₃", "length_ang": 2.206, "bond_order": 0.34, "charge": -0.77, "hydrogen_bonds_accepted": 0, "angle_from_the_leaving_atom": 87}, {"atoms": "Ga6–F10", "group": "F", "length_ang": 2.464, "bond_order": 0.19, "charge": -0.74, "hydrogen_bonds_accepted": 1, "angle_from_the_leaving_atom": 77}, {"atoms": "Ga6–O12", "group": "OH", "length_ang": 1.94, "bond_order": 0.57, "charge": -1.0, "hydrogen_bonds_accepted": 0, "angle_from_the_leaving_atom": 151}]}, {"point": "intermediate 1", "what": "an intermediate with the bond whole, and a new group other than water on the metal", "molecules": "Ga₂H₂₀N₇O₂F + OH⁻", "free_energy_at_25_C_kJ_per_mol": {"ωB97M-V": -14.3, "PBE0-D3(BJ)": 3.2, "r²SCAN-D4": -24.9, "LC-ωPBE-D3(BJ)": 4.4, "ωB97M-V in C-PCM": 8.7}, "energy_without_thermal_terms_by_ωB97M-V_kJ_per_mol": -105.0, "centre": "Ga6", "centre's_charge": 1.2, "centre's_neighbours": [{"atoms": "Ga6–N5", "group": "NH₂(Ga), which leaves", "length_ang": 2.094, "bond_order": 0.42, "charge": -0.94, "hydrogen_bonds_accepted": 0}, {"atoms": "Ga6–N7", "group": "NH₂", "length_ang": 1.991, "bond_order": 0.59, "charge": -1.02, "hydrogen_bonds_accepted": 1, "angle_from_the_leaving_atom": 95}, {"atoms": "Ga6–N8", "group": "NH₃", "length_ang": 2.171, "bond_order": 0.36, "charge": -0.78, "hydrogen_bonds_accepted": 0, "angle_from_the_leaving_atom": 89}, {"atoms": "Ga6–N9", "group": "NH₃", "length_ang": 2.24, "bond_order": 0.32, "charge": -0.77, "hydrogen_bonds_accepted": 0, "angle_from_the_leaving_atom": 169}, {"atoms": "Ga6–F10", "group": "F", "length_ang": 2.0, "bond_order": 0.4, "charge": -0.74, "hydrogen_bonds_accepted": 0, "angle_from_the_leaving_atom": 89}, {"atoms": "Ga6–O12", "group": "OH", "length_ang": 1.965, "bond_order": 0.54, "charge": -1.04, "hydrogen_bonds_accepted": 0, "angle_from_the_leaving_atom": 97}]}, {"point": "saddle 2", "what": "Between the two ends of its descents, Ga6–N5 breaks.", "unstable_mode_per_cm": "108i", "that_mode_mostly_changes": ["N5–Ga6"], "free_energy_at_25_C_kJ_per_mol": {"ωB97M-V": 10.6, "PBE0-D3(BJ)": 27.1, "r²SCAN-D4": 1.1, "LC-ωPBE-D3(BJ)": 29.4, "ωB97M-V in C-PCM": 29.2}, "energy_without_thermal_terms_by_ωB97M-V_kJ_per_mol": -80.2, "centre": "Ga6", "centre's_charge": 1.21, "centre's_neighbours": [{"atoms": "Ga6–N5", "group": "NH₂(Ga), which leaves", "length_ang": 2.973, "bond_order": 0.12, "charge": -0.99, "hydrogen_bonds_accepted": 1}, {"atoms": "Ga6–N7", "group": "NH₂", "length_ang": 1.928, "bond_order": 0.71, "charge": -1.07, "hydrogen_bonds_accepted": 0, "angle_from_the_leaving_atom": 175}, {"atoms": "Ga6–N8", "group": "NH₃", "length_ang": 2.046, "bond_order": 0.44, "charge": -0.8, "hydrogen_bonds_accepted": 0, "angle_from_the_leaving_atom": 76}, {"atoms": "Ga6–N9", "group": "NH₃", "length_ang": 2.167, "bond_order": 0.36, "charge": -0.79, "hydrogen_bonds_accepted": 0, "angle_from_the_leaving_atom": 79}, {"atoms": "Ga6–F10", "group": "F", "length_ang": 1.982, "bond_order": 0.41, "charge": -0.69, "hydrogen_bonds_accepted": 1, "angle_from_the_leaving_atom": 87}, {"atoms": "Ga6–O12", "group": "OH", "length_ang": 1.919, "bond_order": 0.58, "charge": -0.99, "hydrogen_bonds_accepted": 0, "angle_from_the_leaving_atom": 72}]}, {"point": "the products' complex", "molecules": "GaH₁₁N₃O₂F + GaH₈N₄⁻ + H₂O", "free_energy_at_25_C_kJ_per_mol": {"ωB97M-V": -17.0, "PBE0-D3(BJ)": -10.0, "r²SCAN-D4": -30.1, "LC-ωPBE-D3(BJ)": -6.9, "ωB97M-V in C-PCM": -0.2}, "energy_without_thermal_terms_by_ωB97M-V_kJ_per_mol": -98.4, "centre": "Ga6", "centre's_charge": 1.24, "centre's_neighbours": [{"atoms": "Ga6–N5", "group": "NH₂(Ga), which leaves", "length_ang": 4.241, "bond_order": 0, "charge": -1.03, "hydrogen_bonds_accepted": 1}, {"atoms": "Ga6–N7", "group": "NH₃", "length_ang": 2.137, "bond_order": 0.38, "charge": -0.78, "hydrogen_bonds_accepted": 0}, {"atoms": "Ga6–N8", "group": "NH₃", "length_ang": 2.116, "bond_order": 0.39, "charge": -0.78, "hydrogen_bonds_accepted": 0}, {"atoms": "Ga6–N9", "group": "NH₃", "length_ang": 2.124, "bond_order": 0.37, "charge": -0.79, "hydrogen_bonds_accepted": 0}, {"atoms": "Ga6–F10", "group": "F", "length_ang": 1.965, "bond_order": 0.42, "charge": -0.72, "hydrogen_bonds_accepted": 0}, {"atoms": "Ga6–O12", "group": "OH", "length_ang": 1.969, "bond_order": 0.53, "charge": -1.01, "hydrogen_bonds_accepted": 0}, {"atoms": "Ga6–O13", "group": "OH", "length_ang": 1.966, "bond_order": 0.54, "charge": -1.01, "hydrogen_bonds_accepted": 0}]}], "barrier": {"at_25_C_kJ_per_mol": {"ωB97M-V": 51.3, "PBE0-D3(BJ)": 60.1, "r²SCAN-D4": 52.8, "LC-ωPBE-D3(BJ)": 61.1, "ωB97M-V in C-PCM": 53.2}, "range_over_the_methods_kJ_per_mol": 9.8, "that_range_as_percent_of_ωB97M-V's_barrier": 19, "by_ωB97M-V_it_runs": "from the reactants' complex to saddle 2", "its_parts_by_ωB97M-V_kJ_per_mol": {"energy_in_a_vacuum": 67.3, "the_continuum": -12.9, "zero_point_energy": -3.8, "thermal_enthalpy": 0.2, "minus_T_times_entropy": 0.5}, "the_same_rise_by_the_structures'_B3LYP-D4_kJ_per_mol": 60.4}, "rates": [{"celsius": 25, "barrier_by_ωB97M-V_kJ_per_mol": 51.3, "log10_of_the_rate_per_second_with_1_mol_per_L_of_etchant": {"ωB97M-V": 3.8, "PBE0-D3(BJ)": 2.3, "r²SCAN-D4": 3.5, "LC-ωPBE-D3(BJ)": 2.1, "ωB97M-V in C-PCM": 3.5}}, {"celsius": 80, "barrier_by_ωB97M-V_kJ_per_mol": 51.1, "log10_of_the_rate_per_second_with_1_mol_per_L_of_etchant": {"ωB97M-V": 5.3, "PBE0-D3(BJ)": 4.0, "r²SCAN-D4": 5.1, "LC-ωPBE-D3(BJ)": 3.9, "ωB97M-V in C-PCM": 5.0}}], "other_minima": [{"point": "intermediate 2", "what": "an intermediate with the bond whole, and a new group other than water on the metal", "molecules": "Ga₂H₂₀N₇O₂F + OH⁻", "free_energy_at_25_C_kJ_per_mol": {"ωB97M-V": -33.1, "PBE0-D3(BJ)": -15.8, "r²SCAN-D4": -43.0, "LC-ωPBE-D3(BJ)": -15.6, "ωB97M-V in C-PCM": -12.7}, "energy_without_thermal_terms_by_ωB97M-V_kJ_per_mol": -126.0, "centre": "Ga6", "centre's_charge": 1.18, "centre's_neighbours": [{"atoms": "Ga6–N5", "group": "NH₂(Ga), which leaves", "length_ang": 1.988, "bond_order": 0.53, "charge": -0.93, "hydrogen_bonds_accepted": 0}, {"atoms": "Ga6–N7", "group": "NH₂", "length_ang": 1.93, "bond_order": 0.67, "charge": -1.03, "hydrogen_bonds_accepted": 1, "angle_from_the_leaving_atom": 116}, {"atoms": "Ga6–N8", "group": "NH₂", "length_ang": 1.92, "bond_order": 0.74, "charge": -1.05, "hydrogen_bonds_accepted": 0, "angle_from_the_leaving_atom": 116}, {"atoms": "Ga6–N9", "group": "NH₃", "length_ang": 2.219, "bond_order": 0.34, "charge": -0.8, "hydrogen_bonds_accepted": 0, "angle_from_the_leaving_atom": 89}, {"atoms": "Ga6–F10", "group": "F", "length_ang": 2.041, "bond_order": 0.36, "charge": -0.71, "hydrogen_bonds_accepted": 1, "angle_from_the_leaving_atom": 88}]}], "ways_into_side_wells": [{"from": "the reactants' complex", "to": "intermediate 2", "point": "saddle 3", "what": "Between the two ends of its descents, Ga6–F10 forms.", "unstable_mode_per_cm": "100i", "that_mode_mostly_changes": ["Ga6–F10"], "free_energy_at_25_C_kJ_per_mol": {"ωB97M-V": -1.0, "PBE0-D3(BJ)": 15.6, "r²SCAN-D4": -9.7, "LC-ωPBE-D3(BJ)": 13.5, "ωB97M-V in C-PCM": 20.4}, "energy_without_thermal_terms_by_ωB97M-V_kJ_per_mol": -94.8, "centre": "Ga6", "centre's_charge": 1.19, "centre's_neighbours": [{"atoms": "Ga6–N5", "group": "NH₂(Ga), which leaves", "length_ang": 1.97, "bond_order": 0.55, "charge": -0.93, "hydrogen_bonds_accepted": 0}, {"atoms": "Ga6–N7", "group": "NH₃", "length_ang": 2.032, "bond_order": 0.46, "charge": -0.79, "hydrogen_bonds_accepted": 0, "angle_from_the_leaving_atom": 120}, {"atoms": "Ga6–N8", "group": "NH₂", "length_ang": 1.956, "bond_order": 0.65, "charge": -1.05, "hydrogen_bonds_accepted": 1, "angle_from_the_leaving_atom": 97}, {"atoms": "Ga6–N9", "group": "NH₂", "length_ang": 1.907, "bond_order": 0.76, "charge": -1.05, "hydrogen_bonds_accepted": 0, "angle_from_the_leaving_atom": 121}, {"atoms": "Ga6–F10", "group": "F", "length_ang": 2.433, "bond_order": 0.19, "charge": -0.79, "hydrogen_bonds_accepted": 1, "angle_from_the_leaving_atom": 78}]}, {"from": "the reactants' complex", "to": "an intermediate with the bond whole, and a new group other than water on the metal", "point": "saddle 4", "what": "Between the two ends of its descents, Ga6–F10 forms.", "unstable_mode_per_cm": "84i", "that_mode_mostly_changes": ["Ga6–F10"], "free_energy_at_25_C_kJ_per_mol": {"ωB97M-V": 27.5, "PBE0-D3(BJ)": 26.2, "r²SCAN-D4": 12.7, "LC-ωPBE-D3(BJ)": 29.3, "ωB97M-V in C-PCM": 49.0}, "energy_without_thermal_terms_by_ωB97M-V_kJ_per_mol": -65.4, "centre": "Ga6", "centre's_charge": 1.24, "centre's_neighbours": [{"atoms": "Ga6–N5", "group": "NH₂(Ga), which leaves", "length_ang": 2.009, "bond_order": 0.52, "charge": -0.93, "hydrogen_bonds_accepted": 0}, {"atoms": "Ga6–N7", "group": "NH₃", "length_ang": 2.06, "bond_order": 0.45, "charge": -0.78, "hydrogen_bonds_accepted": 0, "angle_from_the_leaving_atom": 144}, {"atoms": "Ga6–N8", "group": "NH₃", "length_ang": 2.106, "bond_order": 0.4, "charge": -0.79, "hydrogen_bonds_accepted": 0, "angle_from_the_leaving_atom": 87}, {"atoms": "Ga6–N9", "group": "NH₃", "length_ang": 2.101, "bond_order": 0.41, "charge": -0.8, "hydrogen_bonds_accepted": 0, "angle_from_the_leaving_atom": 89}, {"atoms": "Ga6–F10", "group": "F", "length_ang": 2.82, "bond_order": 0.11, "charge": -0.85, "hydrogen_bonds_accepted": 1, "angle_from_the_leaving_atom": 81}, {"atoms": "Ga6–O12", "group": "OH", "length_ang": 1.87, "bond_order": 0.67, "charge": -1.0, "hydrogen_bonds_accepted": 0, "angle_from_the_leaving_atom": 110}]}], "net_reaction": {"about": "That bond's reaction with the neutral reagent, between separate molecules in the continuum with no explicit water, each at 1 mol/L but for water, which is pure. The form of [NH2][Ga]([NH2])(<-[NH3])[NH][Ga]([NH2])([NH2])<-[NH3] that is used has NH₂(Ga) and NH₂(Ga)(Ga) in place of the named form's NH(Ga)(Ga) and NH₃(Ga), since none was found that is clearly lower by ωB97M-V. Against eight measured equilibria, ωB97M-V's net reactions are 28 kJ/mol (109%) too favourable for the four in which HF replaces a borate's OH, and 6 (47%) off on average for the rest. Against the NBS tables (Wagman et al., J. Phys. Chem. Ref. Data 11, Suppl. 2, 1982), ωB97M-V in SMD hydrates a lone HF 14 kJ/mol (43%) too weakly, and a water 4 kJ/mol (16%) too strongly, which by itself makes the side with HF too high.", "smiles": "F + [NH2][Ga]([NH2])(<-[NH3])[NH][Ga]([NH2])([NH2])<-[NH3] >> [NH2][Ga]([NH2])(<-[NH3])[F] + [NH2][Ga]([NH2])([NH2])<-[NH3]", "free_energy_at_25_C_kJ_per_mol": {"ωB97M-V": -75.5, "PBE0-D3(BJ)": -66.3, "r²SCAN-D4": -74.8, "LC-ωPBE-D3(BJ)": -71.4, "CCSD(T)": -70.9, "ωB97M-V in C-PCM": -75.9}, "energy_without_thermal_terms_by_ωB97M-V_kJ_per_mol": -58.2}, "other_saddles_or_held_points": {"about": "These are the structures' own B3LYP-D4 energies, with no thermal terms, above the reactants' complex. None is on the paths above.", "list": [{"between": ["the products' complex", "an intermediate with the bond whole, and a new group other than water on the metal"], "is_a_saddle": true, "energy_kJ_per_mol": 82.0, "changing_bonds_ang": ["N–Ga 3.06"]}, {"between": ["the products' complex", "intermediate 2"], "is_a_saddle": true, "energy_kJ_per_mol": 94.8, "changing_bonds_ang": ["N–Ga 3.31"]}]}, "starts_in_the_search": 11230, "series": ["M(NH₂)₂(NH₃)–NHM(NH₂)₂(NH₃), in which what changes is the element M", "Ga(NH₂)₂(NH₃)–NHGa(NH₂)₂(NH₃) with each etchant"], "structures_ang": {"the separate cluster": ["N -0.161 -0.317 2.131", "Ga 1.356 0.377 0.970", "N 2.250 1.634 2.063", "N 2.482 -0.976 0.293", "N 0.289 1.063 -0.552", "Ga -1.104 -0.183 -1.338", "N -1.693 0.752 -2.899", "N -2.256 -0.452 0.192", "N -0.388 -1.879 -1.825", "H -0.402 0.331 2.886", "H 0.068 -1.213 2.569", "H 3.050 2.081 1.611", "H 1.652 2.385 2.413", "H 3.032 -1.467 1.000", "H -2.838 -1.287 0.097", "H 2.002 -1.683 -0.264", "H 0.930 1.347 -1.298", "H -2.052 1.689 -2.703", "H -2.434 0.265 -3.408", "H -2.904 0.325 0.345", "H -1.021 -0.449 1.523", "H -0.051 -2.433 -1.036", "H 0.375 -1.839 -2.503", "H -0.183 1.927 -0.266"], "the reactants' complex": ["N 0.948 -1.992 -2.545", "Ga 0.598 -1.697 -0.667", "N -0.214 -3.015 0.481", "N 2.224 -1.097 0.168", "N -0.729 -0.227 -0.641", "Ga -0.999 0.917 1.077", "N -0.276 -0.666 2.350", "N -1.643 2.511 -0.246", "N 1.000 1.549 0.727", "F 0.523 2.303 -1.998", "O 1.913 0.513 -3.303", "O -2.841 0.252 1.269", "O -1.055 2.134 2.626", "H 0.112 -2.255 -3.072", "H 1.632 -2.734 -2.712", "H 0.346 -3.862 0.597", "H -1.135 -3.324 0.162", "H 3.024 -1.076 -0.466", "H 2.503 -1.670 0.967", "H -1.641 -0.600 -0.914", "H -0.471 0.438 -1.378", "H 0.680 -0.514 2.677", "H -0.301 -1.593 1.880", "H -1.727 3.409 0.233", "H -2.548 2.312 -0.676", "H 1.025 1.998 -0.201", "H 1.384 2.192 1.420", "H 1.606 0.706 0.660", "H 1.556 -0.390 -3.049", "H 1.369 1.176 -2.793", "H -0.866 -0.718 3.182", "H -3.107 0.264 2.199", "H -1.952 2.154 2.987", "H -0.939 2.603 -1.001"], "saddle 1": ["N 1.286 0.924 2.115", "Ga 0.128 1.712 0.782", "N -0.810 3.394 0.799", "N -1.633 0.767 1.910", "N -0.459 0.468 -0.677", "Ga -0.211 -1.550 -0.589", "N -1.115 -2.044 1.065", "N 1.702 -1.295 0.273", "N -2.045 -1.699 -1.804", "F 0.869 -0.952 -2.721", "O 2.804 0.630 -2.025", "O 0.336 -3.224 -1.403", "O 1.711 2.386 -0.283", "H 0.852 0.797 3.030", "H 2.138 1.467 2.267", "H -1.450 3.507 1.587", "H -0.195 4.209 0.800", "H -2.543 1.071 1.559", "H -1.635 0.935 2.918", "H -0.008 0.737 -1.553", "H -1.455 0.643 -0.826", "H -1.897 -2.684 0.911", "H -0.491 -2.526 1.716", "H 2.370 -0.941 -0.416", "H 1.658 -0.597 1.050", "H -1.840 -1.405 -2.761", "H -2.834 -1.135 -1.477", "H -2.365 -2.669 -1.853", "H 2.388 1.270 -1.381", "H 1.414 3.098 -0.866", "H -1.556 -0.259 1.746", "H 0.759 -2.894 -2.212", "H 2.058 0.033 -2.319", "H 2.070 -2.176 0.636"], "intermediate 1": ["N 0.594 0.341 2.613", "Ga -0.299 1.465 1.336", "N 1.594 2.330 0.714", "N -2.214 0.565 1.863", "N -0.607 0.794 -0.486", "Ga -0.232 -1.240 -0.817", "N -1.603 -1.898 0.468", "N 1.156 -0.681 -2.390", "N 0.234 -3.298 -1.567", "F -1.574 -1.211 -2.299", "O -0.904 3.232 1.718", "O 1.316 -1.398 0.383", "O 1.594 2.154 -2.118", "H 0.006 0.000 3.374", "H 1.423 0.758 3.039", "H 1.674 2.364 -0.329", "H 1.711 3.281 1.071", "H -3.030 1.021 1.448", "H -2.399 0.474 2.864", "H -0.070 1.346 -1.161", "H -1.588 0.921 -0.743", "H -2.367 -2.368 -0.025", "H -1.204 -2.610 1.084", "H 2.038 -1.190 -2.317", "H 0.757 -0.892 -3.307", "H 1.234 -3.504 -1.621", "H -0.158 -3.441 -2.500", "H -0.183 -4.005 -0.957", "H -1.815 3.209 2.042", "H 2.164 2.656 -2.718", "H -2.128 -0.398 1.439", "H 1.115 -0.904 1.209", "H 2.389 1.788 1.058", "H 1.379 0.338 -2.369"], "saddle 2": ["N -1.400 -1.042 -1.874", "Ga -1.059 0.824 -1.546", "N -2.813 0.837 -0.175", "N 0.733 0.738 -2.780", "N -0.042 1.465 -0.038", "Ga 0.202 -0.694 1.990", "N 0.527 -2.056 3.316", "N 0.566 -1.647 0.217", "N 2.254 -0.013 1.850", "F -1.707 -1.104 1.650", "O 2.769 -0.271 -0.990", "O -0.280 0.931 2.890", "O -1.823 2.117 -2.727", "H -2.378 -1.317 -1.778", "H -1.090 -1.369 -2.790", "H -3.705 0.549 -0.582", "H -2.553 0.148 0.550", "H 0.627 0.177 -3.628", "H 1.520 0.335 -2.223", "H -0.456 2.334 0.308", "H 0.925 1.696 -0.267", "H 1.166 -1.749 4.053", "H -0.328 -2.350 3.794", "H 0.727 -2.637 0.413", "H -0.218 -1.578 -0.467", "H 2.889 -0.595 2.401", "H 2.348 0.942 2.198", "H 3.578 -0.697 -1.308", "H -2.711 2.360 -2.431", "H -2.971 1.732 0.293", "H 1.023 1.671 -3.081", "H -0.313 1.572 2.164", "H 2.584 -0.035 0.861", "H 1.413 -1.273 -0.263"], "the products' complex": ["N -0.633 0.510 2.168", "Ga -0.421 1.730 0.680", "N -0.746 3.622 1.065", "N -1.630 1.131 -0.707", "N 1.387 1.524 0.028", "Ga 0.506 -2.579 -0.578", "N -1.439 -1.774 -0.215", "N 0.932 -0.828 -1.688", "N 1.156 -1.634 1.210", "F -0.259 -3.350 -2.216", "O -0.275 4.830 -1.283", "O 2.339 -3.160 -1.003", "O 0.062 -4.184 0.466", "H -1.604 0.211 2.291", "H -0.351 0.914 3.064", "H -0.137 3.973 1.808", "H -1.702 3.791 1.390", "H -1.323 1.425 -1.637", "H -2.576 1.504 -0.598", "H 2.052 1.307 0.773", "H 1.746 2.362 -0.434", "H -2.110 -2.290 -0.787", "H -1.715 -1.908 0.759", "H 1.731 -1.005 -2.299", "H 0.146 -0.582 -2.292", "H 0.506 -0.910 1.598", "H 2.061 -1.183 1.066", "H 1.297 -2.345 1.931", "H -0.462 4.384 -0.375", "H -0.324 -4.828 -0.144", "H -1.549 -0.755 -0.433", "H 2.477 -4.020 -0.583", "H -0.298 4.099 -1.919", "H 1.153 0.016 -1.106"], "intermediate 2": ["N -2.534 0.444 -0.601", "Ga -0.600 1.315 -0.970", "N -0.298 1.372 1.116", "N 1.390 2.107 -1.216", "N 0.218 -0.610 -1.034", "Ga -0.131 -1.993 0.350", "N -0.990 -1.366 1.960", "N 0.444 -3.771 -0.092", "N 1.854 -1.551 1.238", "F -1.945 -2.294 -0.534", "O -1.359 3.136 -0.812", "O 2.577 1.251 1.220", "O -0.873 1.216 -2.926", "H -3.197 0.719 -1.328", "H -2.935 0.737 0.292", "H -0.652 0.499 1.559", "H 0.716 1.433 1.328", "H 1.972 1.885 -0.379", "H 1.228 -0.523 -1.164", "H 1.860 1.730 -2.042", "H -0.123 -0.990 -1.920", "H -0.503 -1.641 2.815", "H -1.949 -1.706 2.049", "H 1.098 -4.179 0.578", "H -0.330 -4.431 -0.185", "H 2.117 -0.542 1.280", "H 2.590 -2.024 0.708", "H 1.913 -1.917 2.191", "H -0.764 2.172 1.546", "H -1.433 3.537 -1.689", "H -2.470 -0.589 -0.595", "H 3.287 1.595 1.779", "H 1.367 3.122 -1.324", "H -1.546 1.855 -3.199"], "saddle 3": ["N -2.420 1.402 1.914", "Ga -0.345 1.032 1.272", "N -0.900 -1.022 1.304", "N -1.125 1.256 -0.684", "N 1.504 0.460 0.511", "Ga 1.679 -0.636 -1.117", "N 0.167 -1.862 -1.699", "N 1.286 0.776 -2.413", "N 3.326 -1.501 -1.537", "F 1.473 -2.325 0.622", "O 0.005 2.967 1.237", "O -2.496 -1.208 -1.086", "O 0.209 0.936 3.166", "H -2.682 2.379 1.768", "H -2.529 1.211 2.912", "H -1.314 -1.289 2.198", "H -1.581 -1.246 0.557", "H -1.628 2.140 -0.771", "H 1.990 -0.033 1.262", "H -1.771 0.487 -0.937", "H 2.026 1.327 0.361", "H 0.229 -2.039 -2.705", "H 0.336 -2.745 -1.210", "H 1.263 0.452 -3.383", "H 1.965 1.540 -2.392", "H 4.036 -0.857 -1.892", "H -0.829 -1.580 -1.495", "H 3.738 -1.997 -0.746", "H -0.054 -1.606 1.149", "H 0.490 3.196 2.042", "H -3.110 0.829 1.421", "H -3.104 -1.743 -1.614", "H -0.361 1.251 -1.389", "H 0.525 0.047 3.377"], "saddle 4": ["N 2.419 0.528 1.774", "Ga 0.708 1.277 1.312", "N 0.486 3.180 1.105", "N -0.633 0.461 2.420", "N 0.391 0.577 -0.540", "Ga -0.016 -1.388 -0.631", "N 0.168 -3.073 -1.802", "N 2.004 -1.706 -0.128", "N -1.755 -0.941 -1.724", "F 1.525 -1.156 -2.982", "O -3.084 1.035 -0.291", "O -0.832 -1.940 0.958", "O -1.964 3.430 -0.236", "H 2.503 0.318 2.771", "H 3.205 1.142 1.548", "H 0.506 3.674 2.000", "H 1.226 3.601 0.537", "H -1.519 0.971 2.417", "H -0.346 0.394 3.399", "H 1.218 0.755 -1.115", "H -0.357 1.126 -0.968", "H 0.747 -2.630 -2.549", "H 0.688 -3.845 -1.380", "H 2.527 -1.554 -0.996", "H 2.309 -1.005 0.583", "H -2.374 -1.747 -1.836", "H -1.554 -0.590 -2.664", "H -2.292 -0.190 -1.203", "H -3.142 0.691 0.613", "H -1.095 3.350 0.252", "H -0.693 -3.451 -2.202", "H -0.828 -1.154 1.570", "H -2.372 2.502 -0.229", "H 2.225 -2.642 0.217"]}, "run_times": ["search by a learned potential (OrbMol-v2) plus a model of solvation (34 atoms): 738 s on 32 vCPUs (AMD EPYC).", "convergence of saddles, with the descents to their ends, by B3LYP-D4 in C-PCM water, in PySCF, 9 runs (34 atoms): 806 to 1,610 s each on 16 vCPUs (AMD EPYC, Intel Xeon).", "relaxation of the lowest candidates by B3LYP-D4 in C-PCM water, in PySCF, 7 runs (34 atoms): 181 to 1,066 s each on 16 vCPUs (AMD EPYC, Intel Xeon).", "search by a learned potential (OrbMol-v2) plus a model of solvation, 9 runs (10 to 34 atoms): 23 to 1,751 s each on 16 vCPUs (AMD EPYC, Intel Xeon).", "vibrations by B3LYP-D4 in C-PCM water, in PySCF, 8 runs (34 atoms): 1,032 to 1,894 s each on 32 vCPUs (AMD EPYC, Intel Xeon).", "def2-TZVPD single points in PySCF, in four functionals in SMD water, and in ωB97M-V also in C-PCM and a vacuum, 16 runs (34 atoms): 807 to 1,494 s each on 8 vCPUs (AMD EPYC, Intel Xeon).", "relaxation of the lowest candidates by B3LYP-D4 in C-PCM water, in PySCF, 2 runs (24 atoms): 410 to 470 s each on 8 vCPUs (AMD EPYC, Intel Xeon).", "vibrations by B3LYP-D4 in C-PCM water, in PySCF, 2 runs (24 atoms): 735 to 907 s each on 16 vCPUs (AMD EPYC).", "def2-TZVPD single points in PySCF, in four functionals in SMD water, and in ωB97M-V also in C-PCM and a vacuum, 6 runs (2 to 24 atoms): 11 to 641 s each on 4 vCPUs (AMD EPYC, Intel Xeon).", "relaxation of the lowest candidates by B3LYP-D4 in C-PCM water, in PySCF, 4 runs (2 to 14 atoms): 12 to 149 s each on 4 vCPUs (AMD EPYC, Intel Xeon).", "vibrations by B3LYP-D4 in C-PCM water, in PySCF, 4 runs (2 to 14 atoms): 7 to 342 s each on 4 vCPUs (AMD EPYC, Intel Xeon).", "search by a learned potential (OrbMol-v2) plus a model of solvation (2 atoms): 11 s on 4 vCPUs (AMD EPYC)."]}